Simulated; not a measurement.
{"material": "amorphous SiO₂/largely crystalline HfO₂ with an oxide layer of 50% Be and 50% Sn", "family": "dipole layers between amorphous silica and largely crystalline hafnia", "design": {"dopant": "Sn", "codopant": "Be", "share": 50}, "added_cations_1e14_per_cm2": {"Be": 3.63, "Sn": 3.63}, "method": "Learned potentials made this structure. NEP89 quenched the two films, and PET-MAD relaxed them, and then, with every mass set to 25 u, melted the middle of the stack at 5000 K, held it at 3200 K for 4.5 ps, cooled it to 1400 K in 9 ps and then to 100 K, and relaxed it. r²SCAN at 500 eV (PAW, Γ point, dipole correction) then relaxed it for up to 12 steps, towards 0.12 eV/Å. Atoms tagged 0 stayed where the potentials put them, and those tagged 2 moved as one body. The undoped stacks' and crystalline oxides' values were calculated beforehand in the DFT code, with the same PAW files. A threshold shift is the vacuum step of a blank, which is the same stack with a layer of HfO₂, less this stack's.", "check_against_measurements": "This method missed its check: for six elements, differences between mean shifts were 0.32 V off, where 0.25 was allowed and predicting no change gives 0.44. That supports a large change's direction, and not its size. The other quantities are unchecked. No measured shift was compared for Be. No measured shift was compared for Sn.", "limits": "There is no silicon channel, gate metal or fixed charge, and the layer was put at the interface by hand. The potentials have no explicit long-range electrostatics. PET-MAD's energies favour large dipoles more than r²SCAN's do, so it probably exaggerates differences between layers. The slab's free faces can set its gap. The melt's height is fixed by an assumed volume for each oxide, which the added thickness mostly repeats.", "note": "This is one small glass. Its step scatters from glass to glass by 0.6 to 1.2 V, depending on the layer, so only the mean of many is a prediction. A state's shares are as the DFT code divides it among the atoms, and another division would give other shares.", "zero_of_the_shifts": "The blank only adds HfO₂ to HfO₂, which should shift nothing, yet its vacuum step lies 0.26 ± 0.05 V from that of the stack with no layer, for an unknown cause. So the zero of these shifts is unsure by about that much, and those from the blank were mostly more negative than the measured ones.", "threshold_shift_of_all_cells_V": {"mean": -0.002, "standard_error": 0.074, "cells": 120, "mean_from_the_stack_with_no_layer": 0.257}, "r2SCAN": {"vacuum_step_hafnia_less_silica_eV": -2.653, "slab_gap_eV": 3.523, "highest_filled_state_shares": {"Si": 0.03, "O": 0.97, "Hf": 0.0, "Be": 0.0, "Sn": 0.01}, "lowest_empty_state_shares": {"Si": 0.04, "O": 0.58, "Hf": 0.08, "Be": 0.02, "Sn": 0.29}, "threshold_shift_V": 1.802, "largest_force_left_eV_per_angstrom": 0.091, "dopants": {"Be": {"effective_coordination_number": 3.15, "oxygen_bond_angstrom": 1.57, "share_of_its_oxygens_on_Si": 0.18, "share_of_its_oxygens_on_Hf": 0.82}, "Sn": {"effective_coordination_number": 4.79, "oxygen_bond_angstrom": 2.014, "share_of_its_oxygens_on_Si": 0.5, "share_of_its_oxygens_on_Hf": 0.5}}, "Si_O_Si_bridges": 42, "oxygens_on_one_Si": 12, "O_O_bonds": 0}, "structure_from_the_learned_potentials": {"cell_angstrom": [10.5, 10.5, 28.0], "elements": "Si O Si O O O O O O Si O O O O Si Si O Si O Si O O O O Si O Si Si O O Si O O Si Si Si O O O Si O Si O O O Si Si Si Si O O O O O O O O O O O Si Si O O Si O O Si O O O O O O O Hf Hf O O Hf O O O Hf O O Hf O Hf O O Hf O Hf O O Hf Hf O O Hf O O Hf O O O O Hf Hf Hf O O O O O Hf O Hf O O O O O O O O Hf Hf O O O Hf Hf Hf O O O O O O Hf Hf O Be O Be O Be O O Sn O O Sn Be O O O O Sn O Sn O", "tags": "00010100001101010001111001111001111101100101001000011001000111011110001111212111112121212121211111221211212122221112212222211211122122121222122211111111111111111111", "positions_angstrom": [[9.522, 5.212, 6.252], [1.116, 10.161, 7.462], [8.882, 2.516, 6.245], [0.282, 2.654, 14.199], [2.77, 6.05, 5.419], [6.462, 2.835, 13.274], [8.828, 3.955, 5.468], [6.67, 3.954, 8.818], [2.35, 8.626, 5.537], [1.227, 9.735, 5.872], [1.654, 5.369, 12.708], [9.472, 5.672, 12.284], [7.623, 1.512, 5.978], [3.805, 6.581, 11.812], [9.323, 7.994, 6.191], [3.534, 4.503, 8.985], [2.025, 3.406, 5.157], [4.542, 7.228, 8.702], [2.175, 1.933, 7.208], [0.664, 1.225, 13.594], [9.003, 1.206, 10.301], [0.725, 1.752, 9.307], [10.099, 0.155, 14.187], [5.944, 7.46, 7.884], [6.15, 8.318, 6.504], [2.815, 9.462, 11.724], [2.936, 5.18, 11.784], [0.008, 7.884, 9.248], [2.776, 0.156, 9.304], [8.635, 5.38, 7.619], [1.447, 2.0, 5.75], [5.645, 8.576, 12.321], [6.253, 2.074, 10.733], [7.062, 9.358, 12.042], [9.859, 5.116, 10.839], [10.419, 2.0, 10.681], [1.71, 0.561, 5.029], [4.262, 3.098, 9.29], [3.728, 8.126, 14.003], [3.375, 7.465, 5.988], [9.518, 6.581, 5.409], [5.97, 1.656, 12.271], [7.717, 8.217, 6.084], [4.595, 5.713, 9.182], [3.365, 7.484, 7.613], [2.111, 4.739, 6.133], [2.812, 9.232, 10.134], [8.258, 4.146, 8.594], [6.875, 0.624, 7.144], [3.033, 4.495, 7.428], [9.944, 7.774, 7.698], [6.865, 0.312, 12.914], [0.543, 1.259, 11.959], [5.924, 9.937, 6.596], [8.842, 2.826, 7.843], [9.581, 9.11, 9.819], [4.935, 7.755, 5.532], [0.576, 4.932, 6.631], [10.242, 9.147, 5.503], [1.528, 8.34, 9.605], [8.502, 10.297, 9.604], [5.809, 2.657, 9.27], [5.98, 1.523, 8.136], [10.403, 6.395, 9.946], [4.713, 7.35, 12.896], [0.054, 3.609, 10.937], [7.203, 9.79, 10.495], [1.67, 0.915, 8.36], [10.326, 1.927, 5.873], [8.086, 10.448, 7.989], [2.526, 4.776, 10.244], [4.192, 8.388, 9.773], [5.194, 4.333, 15.662], [10.077, 0.485, 17.446], [1.385, 4.623, 22.966], [1.544, 10.161, 17.687], [8.39, 6.068, 21.436], [8.56, 8.654, 18.457], [6.194, 9.135, 17.75], [10.234, 7.54, 18.726], [9.692, 5.829, 17.463], [1.411, 1.063, 19.266], [6.633, 2.233, 20.96], [10.128, 2.23, 18.702], [1.378, 2.18, 22.903], [5.685, 6.283, 13.623], [3.134, 3.476, 22.542], [1.4, 6.228, 19.081], [6.635, 3.482, 22.546], [3.077, 1.278, 17.292], [4.888, 9.874, 22.963], [3.134, 2.552, 18.829], [10.132, 7.475, 20.945], [3.03, 7.633, 18.892], [8.295, 1.036, 19.237], [0.676, 8.303, 16.951], [8.056, 10.316, 17.423], [4.667, 10.482, 17.074], [6.638, 10.202, 21.149], [8.391, 9.88, 22.96], [6.619, 2.384, 18.869], [3.138, 4.946, 21.151], [8.324, 3.593, 18.579], [6.775, 7.486, 18.803], [10.134, 10.202, 21.139], [1.258, 8.826, 19.253], [3.133, 2.225, 20.955], [9.051, 7.066, 15.039], [4.888, 0.817, 21.44], [10.138, 8.729, 22.529], [1.386, 0.814, 21.428], [10.126, 2.229, 20.949], [3.042, 4.174, 17.504], [3.506, 6.871, 17.025], [8.422, 6.303, 19.418], [8.386, 2.187, 22.912], [4.888, 6.065, 21.439], [5.132, 3.725, 18.71], [3.139, 8.728, 22.533], [6.648, 7.481, 20.954], [3.141, 7.474, 20.95], [3.14, 10.198, 21.142], [4.882, 4.626, 22.971], [2.809, 9.56, 16.07], [4.871, 1.19, 19.278], [1.387, 7.432, 22.898], [3.563, 9.427, 18.431], [1.139, 4.796, 17.447], [0.117, 5.867, 13.856], [8.397, 7.437, 22.911], [6.637, 4.953, 21.157], [1.211, 3.521, 19.091], [8.386, 0.821, 21.434], [1.387, 6.06, 21.432], [4.827, 5.215, 17.337], [4.881, 2.183, 22.916], [1.464, 5.807, 15.623], [4.893, 7.433, 22.909], [8.387, 4.631, 22.967], [10.136, 4.947, 21.146], [4.871, 6.604, 19.236], [6.643, 8.73, 22.539], [10.133, 3.477, 22.538], [1.389, 9.874, 22.953], [8.314, 5.172, 18.264], [9.491, 4.672, 15.117], [10.166, 3.313, 15.372], [4.481, 1.142, 12.428], [9.148, 5.893, 15.987], [7.843, 9.878, 15.418], [8.312, 8.636, 12.693], [9.406, 8.867, 14.334], [6.522, 1.198, 17.202], [6.847, 5.894, 17.562], [3.599, 10.19, 13.432], [6.636, 10.438, 14.566], [0.085, 3.153, 16.89], [8.546, 4.598, 10.082], [0.753, 7.898, 14.025], [3.926, 4.051, 12.426], [2.182, 7.721, 15.533], [5.151, 10.426, 15.006], [5.332, 4.35, 13.746], [2.146, 0.788, 14.058]]}, "structure_after_r2SCAN": {"cell_angstrom": [10.5, 10.5, 28.0], "elements": "Si O Si O O O O O O Si O O O O Si Si O Si O Si O O O O Si O Si Si O O Si O O Si Si Si O O O Si O Si O O O Si Si Si Si O O O O O O O O O O O Si Si O O Si O O Si O O O O O O O Hf Hf O O Hf O O O Hf O O Hf O Hf O O Hf O Hf O O Hf Hf O O Hf O O Hf O O O O Hf Hf Hf O O O O O Hf O Hf O O O O O O O O Hf Hf O O O Hf Hf Hf O O O O O O Hf Hf O Be O Be O Be O O Sn O O Sn Be O O O O Sn O Sn O", "tags": "00010100001101010001111001111001111101100101001000011001000111011110001111212111112121212121211111221211212122221112212222211211122122121222122211111111111111111111", "positions_angstrom": [[9.522, 5.212, 6.252], [1.116, 10.161, 7.462], [8.882, 2.516, 6.245], [0.091, 2.796, 14.052], [2.77, 6.05, 5.419], [6.319, 2.844, 13.243], [8.828, 3.955, 5.468], [6.67, 3.954, 8.818], [2.35, 8.626, 5.537], [1.227, 9.735, 5.872], [1.514, 5.493, 12.576], [9.331, 5.728, 12.173], [7.623, 1.512, 5.978], [3.757, 6.609, 11.779], [9.323, 7.994, 6.191], [3.526, 4.516, 8.972], [2.025, 3.406, 5.157], [4.542, 7.228, 8.702], [2.175, 1.933, 7.208], [0.638, 1.378, 13.569], [8.96, 1.217, 10.254], [0.727, 1.736, 9.328], [10.354, 0.214, 14.422], [5.944, 7.46, 7.884], [6.15, 8.318, 6.504], [2.731, 9.461, 11.71], [2.835, 5.246, 11.72], [-0.003, 7.887, 9.238], [2.786, 0.161, 9.295], [8.635, 5.38, 7.619], [1.447, 2.0, 5.75], [5.674, 8.556, 12.292], [6.283, 2.124, 10.69], [7.028, 9.406, 11.961], [9.857, 5.115, 10.794], [10.367, 1.998, 10.662], [1.71, 0.561, 5.029], [4.248, 3.112, 9.294], [3.673, 8.193, 13.921], [3.375, 7.465, 5.988], [9.518, 6.581, 5.409], [5.895, 1.686, 12.177], [7.717, 8.217, 6.084], [4.597, 5.716, 9.193], [3.365, 7.484, 7.613], [2.111, 4.739, 6.133], [2.793, 9.235, 10.111], [8.258, 4.146, 8.594], [6.875, 0.624, 7.144], [3.033, 4.495, 7.428], [9.944, 7.774, 7.698], [6.796, 0.365, 12.818], [0.374, 1.208, 11.97], [5.924, 9.937, 6.596], [8.842, 2.826, 7.843], [9.568, 9.112, 9.814], [4.935, 7.755, 5.532], [0.576, 4.932, 6.631], [10.242, 9.147, 5.503], [1.515, 8.343, 9.594], [8.49, 10.295, 9.578], [5.795, 2.674, 9.237], [5.98, 1.523, 8.136], [10.41, 6.384, 9.907], [4.667, 7.39, 12.852], [0.047, 3.603, 10.946], [7.152, 9.802, 10.413], [1.67, 0.915, 8.36], [10.326, 1.927, 5.873], [8.086, 10.448, 7.989], [2.474, 4.819, 10.184], [4.178, 8.391, 9.776], [4.983, 4.304, 15.575], [9.8, 0.643, 17.271], [1.102, 4.803, 22.703], [1.281, 10.346, 17.38], [8.107, 6.248, 21.173], [8.288, 8.814, 18.224], [5.933, 9.331, 17.542], [9.964, 7.725, 18.467], [9.427, 5.997, 17.246], [1.154, 1.234, 19.0], [6.35, 2.412, 20.697], [9.858, 2.387, 18.474], [1.095, 2.359, 22.64], [5.587, 6.292, 13.621], [2.85, 3.655, 22.279], [1.131, 6.412, 18.825], [6.352, 3.662, 22.283], [2.806, 1.464, 17.029], [4.605, 10.053, 22.699], [2.849, 2.722, 18.576], [9.849, 7.655, 20.682], [2.749, 7.813, 18.637], [8.005, 1.224, 19.009], [0.452, 8.483, 16.67], [7.797, 10.494, 17.227], [4.432, 10.686, 16.871], [6.355, 10.382, 20.886], [8.108, 10.06, 22.697], [6.351, 2.587, 18.612], [2.855, 5.126, 20.887], [8.034, 3.784, 18.34], [6.497, 7.653, 18.548], [9.851, 10.381, 20.876], [0.978, 9.009, 18.978], [2.85, 2.405, 20.691], [8.923, 7.244, 14.864], [4.605, 0.996, 21.177], [9.855, 8.909, 22.265], [1.102, 0.993, 21.164], [9.844, 2.409, 20.686], [2.762, 4.356, 17.299], [3.314, 7.049, 16.788], [8.136, 6.478, 19.166], [8.103, 2.367, 22.649], [4.605, 6.244, 21.176], [4.837, 3.904, 18.538], [2.856, 8.907, 22.269], [6.365, 7.66, 20.691], [2.858, 7.653, 20.687], [2.857, 10.378, 20.879], [4.599, 4.805, 22.707], [2.597, 9.748, 15.748], [4.599, 1.343, 18.997], [1.104, 7.612, 22.635], [3.258, 9.601, 18.144], [0.847, 4.952, 17.23], [-0.036, 6.014, 13.703], [8.114, 7.616, 22.648], [6.354, 5.132, 20.894], [0.929, 3.695, 18.878], [8.103, 1.0, 21.171], [1.104, 6.239, 21.169], [4.56, 5.358, 17.131], [4.598, 2.362, 22.653], [1.274, 5.959, 15.469], [4.61, 7.613, 22.646], [8.104, 4.81, 22.704], [9.854, 5.126, 20.883], [4.595, 6.78, 18.999], [6.36, 8.91, 22.275], [9.85, 3.656, 22.275], [1.106, 10.053, 22.69], [8.029, 5.356, 18.016], [9.276, 4.826, 14.93], [9.912, 3.462, 15.175], [4.425, 1.118, 12.226], [8.914, 6.051, 15.767], [7.735, 10.043, 15.241], [8.372, 8.832, 12.585], [9.382, 9.052, 14.26], [6.284, 1.391, 16.964], [6.578, 6.06, 17.315], [3.468, 10.316, 13.359], [6.504, 10.546, 14.408], [-0.196, 3.289, 16.687], [8.545, 4.565, 10.078], [0.65, 8.017, 13.801], [3.75, 4.081, 12.408], [2.048, 7.856, 15.293], [5.022, 10.557, 14.847], [5.193, 4.369, 13.664], [2.211, 1.206, 13.882]]}, "run_times": ["melt and quench of 2 cells with the learned potential PET-MAD, 64 runs (164 atoms): 2,167 to 7,486 s each on 4 vCPUs (AMD EPYC, Intel Xeon).", "r²SCAN relaxation, 128 runs (164 atoms): 135 to 988 s each on 16 vCPUs (AMD EPYC, Intel Xeon).", "HSE06 single point, 4 runs (164 atoms): 730 to 1,393 s each on 16 vCPUs (AMD EPYC, Intel Xeon)."]}